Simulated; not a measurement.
{"formula": "CsLiMoF6", "space_group": "C2", "property": "effective masses", "method": {"name": "r²SCAN+U without spin–orbit coupling or phonons, as the bare bands' conductivity masses, averaged over each edge's carriers at 300 K", "program": "The DFT code and BoltzTraP2 26.3.1"}, "notes": ["A carrier's mass is the harmonic mean over directions.", "The distance to the next band is the least at one k-point, among the states within 0.1 eV of the edge.", "A density-of-states mass is that of one band with both spins which would hold as many carriers.", "The moments are held in their order, which a real crystal may have lost at 300 K. Another order, even of nearly the same energy, can halve or double a heavy mass.", "Values are capped at 50 mₑ. A heavier mass is only rough, and the interpolation's noise can make it far too light.", "These masses can depend strongly on the U, and with the same U two codes differed by a quarter in one of our tests. Real carriers in such a crystal may hop as small polarons, which are left out.", "Coordinates of k are in the reciprocal axes of the conventional cell.", "The remaining notes are on the crystal's structure and ground state.", "The gap in r²SCAN+U may be too narrow, but a U on Mo or W can also open a gap in a crystal that is really a metal.", "r²SCAN+U can choose the wrong magnetic order, or give one to a crystal that really has none."], "caution": "Some of these results are doubtful; see the notes after them.", "structure": {"cell": {"a": 5.499, "b": 9.066, "c": 6.538, "beta": 91.71}, "sites": [["Cs", "2a", 0, 0, 0], ["Li", "2b", 0, 0.6843, 0.5], ["Mo", "2b", 0, 0.3403, 0.5], ["F", "4c", 0.1247, 0.5072, 0.6635], ["F", "4c", 0.1864, 0.2078, 0.6767], ["F", "4c", 0.199, 0.8251, 0.6646]], "relaxed_in": "r²SCAN+U (U = 2.7 eV on Mo)", "starting_structure": "a calculated one from the Alexandria database"}, "values": {"electron_mass_mₑ": "over 50", "electron_masses_by_direction_mₑ": {"along [101]": 31, "at 9° from [10−1]": "over 50", "along b": "over 50"}, "electron_density_of_states_mass_mₑ": 23, "effective_density_of_conduction_states_at_300_K_per_cm3": 2.8e+21, "conduction_bottom_at": "Γ", "distance_to_the_next_conduction_band_of_its_spin_eV": 2.9, "distance_to_the_conduction_bottom_of_the_other_spin_eV": 1.1, "hole_mass_mₑ": "over 50", "hole_masses_by_direction_mₑ": {"at 5° from [10−1]": 23, "at 15° from [101]": "over 50", "along b": "over 50"}, "hole_density_of_states_mass_mₑ": 21, "effective_density_of_valence_states_at_300_K_per_cm3": 2.5e+21, "valence_top_at": "zone-boundary point k = (0, 1, 0)", "distance_to_the_next_valence_band_of_its_spin_eV": 0.0, "distance_to_the_valence_top_of_the_other_spin_eV": 2.82}, "ground_state": {"method": "r²SCAN+U", "program": "dft", "energy_above_hull_meV_per_atom": 25, "magnetic_order": "ferromagnetic", "kind_of_order_is_decided_in_this_method": false}, "notes_on_the_results": {"notes": ["The conduction band comes within 0.02 eV of its bottom at the zone-boundary point k = (0, 1, 0) too.", "Electrons, whose edge lies at Γ: 31.1 mₑ along [101], 490 at 9° from [10−1] and 1800 along b, with a harmonic mean of 86. Their band comes within 0.02 eV of that edge at the zone-boundary point k = (0, 1, 0), where the gap counts as direct. Their density-of-states mass, that of one band with both spins which would hold as many carriers as all their valleys do, is 23.1 mₑ. At the edge's own wavevector, the next band of its spin lies 2.90 eV higher. Among the states within 0.1 eV of the edge, that vertical distance is no smaller. The other spin's edge lies about 1.10 eV higher.", "Holes, whose edge lies at the zone-boundary point k = (0, 1, 0): 23.3 mₑ at 5° from [10−1], 130 at 15° from [101] and 140 along b, with a harmonic mean of 52. Their density-of-states mass, that of one band with both spins which would hold as many carriers as all their valleys do, is 21.5 mₑ. At the edge's own wavevector, the next band of its spin lies 0.10 eV lower. Among the states within 0.1 eV of the edge, that vertical distance falls to zero. The other spin's edge lies about 2.82 eV lower.", "The remaining notes are on the crystal's structure and ground state.", "The magnetic order is undecided, since the lowest states are too close to rank with confidence."], "on_the_method": {"known_error": "We have no test on magnets or on bands as narrow as its electrons' and holes', whose masses depend strongly on the functional and the U, and whose real carriers often hop as small polarons."}}, "run_times": {"this_property": ["r²SCAN+U single point with band energies, 5 runs (9 atoms, 240 k-points, spin-polarised): from 18 s (bands at 36 k-points) to 55 s (bands at 320 k-points) on 16 vCPUs (Intel Xeon), summing to 2.9 min.", "BoltzTraP2, band interpolation and Boltzmann transport (9 atoms, 3 bands, 107 irreducible k-points): 5 s on 4 vCPUs (AMD EPYC).", "Together these used 46 vCPU-minutes."]}}